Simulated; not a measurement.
{"formula": "BaCaTe4", "space_group": "P4/nbm", "property": "band gap under pressure", "method": {"name": "r²SCAN+rVV10, from cells of slightly less and more volume with the shape and atoms relaxed, at 0 K", "program": "dft", "known_error": "In our tests of r²SCAN on nine mostly stiff crystals without moments, the gap's dE/d ln V was on average 1.0 eV from the measured one and its dE/dP 7 meV per GPa, though a soft crystal's error per GPa can be many times that."}, "notes": ["The slopes leave out spin–orbit coupling, which can change them."], "caution": "Some of these results are doubtful; see the notes after them.", "structure": {"origin_choice": 2, "cell": {"a": 7.005, "c": 8.461}, "sites": [["Ba", "2a", 0.25, 0.25, 0], ["Ca", "2b", 0.25, 0.25, 0.5], ["Te", "8m", 0.1091, 0.8909, 0.2734]], "relaxed_in": "r²SCAN+rVV10", "starting_structure": "a calculated one from the Alexandria database"}, "values": {"gap_slope_with_pressure_meV_per_GPa": -19.5, "gap_slope_with_log_volume_eV": 0.72, "least_direct_gap_slope_with_log_volume_eV": 1.67, "hydrostatic_bulk_modulus_GPa": 36.8}, "ground_state": {"method": "r²SCAN+rVV10", "program": "dft", "energy_above_hull_meV_per_atom": 34, "band_gap_eV": 0.49, "band_gap_with_spin_orbit_eV": 0.44, "magnetic_order": "none"}, "notes_on_the_results": {"notes": ["With 2% less and more volume (steps of 0.02 in ln V), and the shape and atoms relaxed, the pressure changes by +0.77 and −0.70 GPa, which is a bulk modulus of 36.8 GPa. Each 1% of volume changes a by 0.28% and c by 0.44%.", "The r²SCAN+rVV10 gap changes by −15 meV when squeezed and by +14 meV when stretched, so dE/d ln V is 0.72 eV and dE/dP is −19.5 meV per GPa.", "The least direct gap changes by −34 meV when squeezed and by +32 meV when stretched, so its dE/d ln V is 1.67 eV and its dE/dP is −45.5 meV per GPa.", "A slope of under 1 eV in the volume is within the method's error, so even its sign is unsure.", "The remaining notes are on the crystal's structure and ground state.", "In r²SCAN+rVV10, a gap as narrow as this crystal's is often half the real one, or less."]}, "run_times": {"this_property": ["r²SCAN+rVV10 relaxation in a fixed cell, 5 runs (12 atoms, 96 k-points): from 10 s to 16 s (both of those: 3 steps) on 16 vCPUs (AMD EPYC), summing to 65 s.", "r²SCAN+rVV10 single point with band energies, 3 runs (12 atoms, 64 k-points): from 8 s (bands at 22 k-points) to 10 s (bands at 32 k-points) on 16 vCPUs (AMD EPYC), summing to 27 s.", "Together these used 25 vCPU-minutes."]}}